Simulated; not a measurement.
{"formula": "TiCrSi2", "space_group": "Pbam", "property": "Bader charges", "method": {"name": "r²SCAN, with Bader's analysis of the density", "program": "our DFT code", "known_error": "In our tests on over 100 crystals, our DFT code's and VASP's mean charges of an element differed by 0.01 e in the median, and by about 0.3 e at most, in perchlorates, where our DFT code's match a calculation with all the electrons."}, "notes": ["Sites are numbered by element in the order of the structure's list, and are given only where an element's atoms differ by 0.05 e or more.", "A Bader charge is not an oxidation state: in a salt it's usually smaller, and in an alloy it also counts how the atoms share the space.", "Our own script averages the atoms' charges, and gives any maximum of the density on a bond between two like atoms of a non-metal or metalloid to those atoms.", "Electrons between the atoms, as in an electride, count as an atom's unless the density has a maximum there.", "The remaining notes are on the crystal's structure and ground state.", "r²SCAN puts the magnetic metals Cr, Fe and Co too low in energy beside many of their compounds, so one that has been made can seem unstable, most of all where that element is among its competing phases."], "structure": {"cell": {"a": 8.686, "b": 9.35, "c": 7.872}, "sites": [["Ti", "4g", 0.1686, 0.18, 0], ["Ti", "8i", 0.1694, 0.4533, 0.2405], ["Cr", "4e", 0, 0, 0.2432], ["Cr", "8i", 0.0795, 0.7523, 0.2469], ["Si", "4g", 0.04, 0.621, 0], ["Si", "4g", 0.1308, 0.898, 0], ["Si", "4h", 0.0376, 0.6261, 0.5], ["Si", "4h", 0.123, 0.9072, 0.5], ["Si", "8i", 0.1739, 0.1825, 0.3483]], "relaxed_in": "r²SCAN", "starting_structure": "a calculated one from the Alexandria database"}, "values": {"mean_charges_e": {"Ti": 1.37, "Cr": 0.17, "Si": -0.77}, "charges_of_unlike_sites_e": {"Cr1": 0.22, "Cr2": 0.14, "Si1": -1.19, "Si2": -1.17, "Si3": -0.53, "Si4": -0.36, "Si5": -0.68}, "mean_basin_volumes_Å3": {"Ti": 10.0, "Cr": 11.1, "Si": 16.1}}, "ground_state": {"method": "r²SCAN", "program": "our DFT code", "energy_above_hull_meV_per_atom": 50, "magnetic_order": "none"}, "run_times": {"this_property": ["Our DFT code, r²SCAN single point with Bader charges (48 atoms, 150 k-points): 2.5 min on 16 vCPUs (Intel Xeon)."]}}